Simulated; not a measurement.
{"formula": "Cs3Sr2CaBr9", "space_group": "P-3m1", "property": "orbital make-up of the electronic states", "method": {"name": "r²SCAN+rVV10, with Löwdin's projections of the states", "program": "our DFT code", "known_error": "In our tests on 61 crystals, our DFT code and VASP agreed within 0.05 eV on a centre and 1 point on a share nine times in ten, but another choice of orbitals often changes a share by 10 to 60% of itself, and typically moves a centre by 0.1 eV, or by 0.3 for an early metal's d and 0.7 for a metal's p."}, "notes": ["Our DFT code projects the states on free atoms' orbitals, made orthogonal by Löwdin's method, and our own script averages over energy, so counts and shares are approximate.", "A shell's centre is the mean energy of the middle 80% of its filled states, over all its element's atoms, and its marks are the means around their 10% and 90% points. Its count includes its share of the bonds, so a formally empty shell has one too.", "Energies are from the valence-band top, and states are counted down to −17 eV. A shell may have gaps between its marks, so its centre is a mean and needn't be a level. Weight in a distant band can pull a mark far out, and the centre too.", "The shares of the highest filled and the lowest empty state are means over any states that are degenerate with them. Those within 0.3 eV can differ, since a flatter band nearby can outweigh that state.", "The empty d shells of Sr and Ca are projected on for the shares, and not for the counts.", "The empty d shell of Cs isn't projected on, so the other atoms' shares take in part of that weight.", "The d shells of Sr and Ca are wide enough to take in part of the neighbours' states, so their weight in the filled states can be too high.", "These states are calculated without spin–orbit coupling, which would split Br 4p and Cs 5p.", "The remaining notes are on the crystal's structure and ground state.", "The gap of a halide in r²SCAN+rVV10 is typically 25 to 35% too narrow, by our tests."], "caution": "Some of these results are doubtful; see the notes after them.", "values": {"filled_shells": {"Cs 5p": {"electrons_per_atom": 6.0, "centre_eV": -6.72, "lower_mark_eV": -6.7, "upper_mark_eV": -6.7}, "Br 4p": {"electrons_per_atom": 5.8, "centre_eV": -0.94, "lower_mark_eV": -1.7, "upper_mark_eV": -0.3}}, "shares_within_0.3_eV_of_the_valence_band_top_percent": {"Br 4p": 99, "the rest": 1}, "shares_within_0.3_eV_of_the_conduction_band_bottom_percent": {"Br 4p": 2, "the rest": 98}, "shares_of_the_highest_filled_state_percent": {"Br 4p": 100}, "shares_of_the_lowest_empty_state_percent": {"the rest": 100}}, "structure": {"cell": {"a": 8.233, "c": 10.091}, "sites": [["Cs", "1a", 0, 0, 0], ["Cs", "2d", "1/3", "2/3", 0.3335], ["Sr", "2d", "1/3", "2/3", 0.8267], ["Ca", "1b", 0, 0, 0.5], ["Br", "3e", 0.5, 0, 0], ["Br", "6i", 0.1624, 0.8376, 0.6612]], "relaxed_in": "r²SCAN+rVV10", "starting_structure": "a calculated one from the Alexandria database"}, "ground_state": {"method": "r²SCAN+rVV10", "program": "our DFT code", "energy_above_hull_meV_per_atom": 29, "magnetic_order": "none"}, "notes_on_the_results": {"notes": ["The highest energy at which Cs 5p holds most of the states is −6.65 eV, and the next band begins 4.10 eV above that.", "The rest of the states lies in shells that aren't named, such as most elements' outer s, or in no orbital, as between the atoms. At the conduction-band bottom it is so large that the named shells are a poor description. Most metals' empty p shells aren't projected on, so their neighbours' counts and shares take in part of that weight."]}, "run_times": {"this_property": ["Our DFT code, r²SCAN+rVV10 single point with density of states, 2 runs (15 atoms, 48 k-points, 384-point k-mesh for the density of states): 35 to 36 s each on 16 vCPUs (Intel Xeon).", "Of these, the runs added for the analysis of the shells (methods run: r²SCAN+rVV10) used 9.3 vCPU-minutes.", "Of these, the runs added for the analysis of the band edges (methods run: r²SCAN+rVV10) used 9.6 vCPU-minutes.", "A calculation may also rest on runs that weren't added for it."]}}